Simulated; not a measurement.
{"formula": "CuFe2O2(PO4)2", "space_group": "P2_1/c", "property": "band gap", "method": {"name": "HSE06, without phonons or spin–orbit coupling", "program": "dft", "known_error": "In our tests HSE06 left no gap in two magnets that are measured to have one of about 1 eV or more."}, "notes": ["Those differ slightly, which adds to the error of any difference between the runs, and can by itself fail a check.", "The calculation keeps the crystal's symmetry, so it could miss a gap that needs orbitals or charges to order, or atoms to pair.", "The remaining notes are on the crystal's structure and ground state.", "r²SCAN binds monovalent Cu in oxides too weakly against divalent Cu and the metal, by about 0.1 eV for each Cu atom in our test against measurement. So it makes Cu₂O unstable against CuO and Cu, though the real one is stable.", "r²SCAN+U can choose the wrong magnetic order, or give one to a crystal that really has none."], "caution": "The crystal's structure or ground state is in some doubt; see the notes after the results.", "values": {"band_gap_eV": 0.0, "sizes_of_the_largest_moments_within_atomic_spheres_μB": {"Fe": 3.81, "Cu": 0.16}}, "structure": {"cell": {"a": 6.836, "b": 8.026, "c": 6.972, "beta": 117.89}, "sites": [["Cu", "2a", 0, 0, 0], ["Fe", "4e", 0.2531, 0.2243, 0.4762], ["P", "4e", 0.2596, 0.5953, 0.2543], ["O", "4e", 0.073, 0.7143, 0.1187], ["O", "4e", 0.1547, 0.0341, 0.8503], ["O", "4e", 0.2181, 0.142, 0.2036], ["O", "4e", 0.334, 0.014, 0.6218], ["O", "4e", 0.4488, 0.6922, 0.4308]], "relaxed_in": "r²SCAN+U (U = 2.5 eV on Fe)", "starting_structure": "a calculated one from the Materials Project"}, "ground_state": {"method": "r²SCAN+U", "program": "dft", "energy_above_hull_meV_per_atom": 109, "band_gap_eV": 0.0, "magnetic_order": "antiferromagnetic"}, "notes_on_the_results": {"notes": ["The bands touch, cross or nearly do, so any gap is under 0.05 eV.", "The band edges aren't followed once the gap has closed, so how far the bands overlap or have crossed is unknown.", "The remaining notes are on the crystal's structure and ground state.", "The ground state's Fermi level lies about 0.5 eV below a gap of about 0.4 eV, with 4 holes between them for every 60 atoms.", "The crystal comes out as a metal with its U, which suits insulators: a U favours moments, and an order of charges or orbitals that would open a gap can be missed."]}, "run_times": {"this_property": ["HSE06 single point with band energies, 2 runs (60 atoms, 12 k-points, spin-polarised): 2.8 min (bands at 9 k-points) and 4.0 min (bands at 16 k-points) on 32 vCPUs (AMD EPYC).", "PBEsol+U single point, 2 runs (60 atoms, 4 k-points, spin-polarised): 19 to 21 s each on 4 vCPUs (AMD EPYC).", "PBEsol+U search for the lowest filling of the orbitals (60 atoms, 4 k-points, spin-polarised, light settings): 36 s on 4 vCPUs (AMD EPYC).", "HSE06 single point with band energies (60 atoms, 12 k-points, bands at 9 k-points, spin-polarised): 20 min on 32 vCPUs (AMD EPYC).", "Together these used 14 vCPU-hours."]}}